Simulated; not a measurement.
{"formula": "Rb2CuBr2Cl2", "space_group": "Cmce", "property": "band gap", "method": {"name": "HSE06, without phonons or spin–orbit coupling", "program": "dft", "known_error": "In our tests on 44 magnetic insulators of 3d metals, HSE06 missed the measured gap, mostly an edge of absorption, by 0.7 eV on average, and was usually too wide."}, "notes": ["Whether the gap is direct is judged in the zone of the magnetic cell, which is twice as large as the crystal's primitive cell and folds its bands.", "The remaining notes are on the crystal's structure and ground state.", "r²SCAN+rVV10 can choose the wrong magnetic order, or give one to a crystal that really has none."], "caution": "The crystal's structure or ground state is in some doubt; see the notes after the results.", "structure": {"cell": {"a": 16.258, "b": 7.117, "c": 7.117}, "sites": [["Rb", "8d", 0.3657, 0, 0], ["Cu", "4a", 0, 0, 0], ["Br", "8d", 0.1555, 0, 0], ["Cl", "8f", 0, 0.2244, 0.2244]], "relaxed_in": "r²SCAN+rVV10", "starting_structure": "a measured one from the Crystallography Open Database"}, "values": {"band_gap_eV": 2.37, "gap_type": "direct", "least_direct_gap_eV": 2.37, "sizes_of_the_largest_moments_within_atomic_spheres_μB": {"Cu": 0.62}}, "measured": ["Measured: optical gap 1.88 eV (powder, called the band gap by the source)."], "ground_state": {"method": "r²SCAN+rVV10", "program": "dft", "energy_above_hull_meV_per_atom": 0, "band_gap_eV": 0.75, "magnetic_order": "antiferromagnetic", "kind_of_order_is_decided_in_this_method": false}, "notes_on_the_results": {"notes": ["The remaining notes are on the crystal's structure and ground state.", "The magnetic order is undecided, since the lowest states are too close to rank with confidence.", "The gap depends on the order: in r²SCAN+rVV10 and on the same k-points, another state, with a net moment of 1.0 μB per formula unit, has a gap that is 0.06 eV narrower."]}, "run_times": {"this_property": ["HSE06 single point with band energies (28 atoms, 8 k-points, bands at 6 k-points, spin-polarised): 79 s on 32 vCPUs (AMD EPYC)."]}}